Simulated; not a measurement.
{"formula": "BaV2O6·H2O", "space_group": "P2_12_12_1", "property": "the gap and the moments in a hybrid functional", "method": {"name": "a hybrid functional, starting from the crystal as relaxed in r²SCAN", "program": "dft", "settings": {"hybrid": "PBE0"}, "run_in": "PBE0", "as_run": ["The DFT code calculated the crystal as relaxed in r²SCAN, with no atom moved, in PBE0, which has 25% exact exchange at every range, with the rest of exchange and correlation from PBE."], "in_general": "Bands and any moments are made self-consistent in the hybrid from the ground state's magnetic order, with atoms held and without spin–orbit coupling. The less a crystal screens, the more exact exchange it needs. In our tests against 125 nonmagnetic solids' measured gaps, HSE06 was mostly nearer where PBE0 gave under 5 eV, which averaged 0.5 too wide. PBE0 was nearer above. Beyond 6.5 eV both fell short. The DFT code gives the levels and the moments, and our own scripts find the band edges among them."}, "notes": ["The DFT code calculated the crystal as relaxed in r²SCAN, with no atom moved, in PBE0, which has 25% exact exchange at every range, with the rest of exchange and correlation from PBE."], "structure": {"cell": {"a": 7.39, "b": 8.996, "c": 9.797}, "sites": [["Ba", "4a", 0.237, 0.1051, 0.4737], ["V", "4a", 0.0308, 0.7708, 0.6769], ["V", "4a", 0.2215, 0.4971, 0.4918], ["O", "4a", 0.0075, 0.2373, 0.6607], ["O", "4a", 0.0558, 0.5956, 0.5911], ["O", "4a", 0.1023, 0.3818, 0.3954], ["O", "4a", 0.1051, 0.8598, 0.3353], ["O", "4a", 0.1419, 0.6041, 0.0848], ["O", "4a", 0.1573, 0.3734, 0.8896], ["O", "4a", 0.2139, 0.8733, 0.6705], ["H", "4a", 0.0156, 0.8719, 0.2628], ["H", "4a", 0.152, 0.7599, 0.3258]], "relaxed_in": "r²SCAN", "starting_structure": "one from the Crystallography Open Database (Avtamonova et al., Izvestiya Akademii Nauk SSSR, Neorganicheskie Materialy, 1988), to which we added H by geometry"}, "values": {"band_gap_by_PBE0_in_eV": 5.51}, "notes_on_the_results": {"notes": ["Band gap (PBE0): 5.51 eV, indirect, from Γ to the zone-boundary point k = (0.5, 0.5, 0). The least direct gap is 5.54 eV, at Γ. r²SCAN's own gap is 3.53 eV, and its least direct gap is 3.57 eV. Here k is in the reciprocal axes of the conventional cell."]}, "run_times": {"this_calculation": ["PBE0 single point with band energies (48 atoms, 12 k-points, bands at 7 k-points): 75 s on 32 vCPUs (AMD EPYC)."]}}